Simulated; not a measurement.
{"formula": "ErPtAs", "space_group": "P6_3/mmc", "property": "plasma frequency and Fermi velocity", "method": {"name": "r²SCAN", "program": "Our DFT code and BoltzTraP2 26.3.1", "known_error": "In our tests on 28 metals, its plasma frequencies missed the measured ones by 13% in the median and were mostly too high, most of all in the magnets Fe and FeSn, at 1.7 and 2.6 times the measured."}, "notes": ["BoltzTraP2 interpolated the bands from 480 irreducible k-points. The sums over the Fermi surface are at 300 K, without spin–orbit coupling. The plasma frequency is Drude's, unscreened. All electrons are taken to have one mean free path λ, which isn't calculated. Correlations that make electrons heavier are left out.", "The remaining notes are on the crystal's structure and ground state.", "Er is calculated as trivalent, with its 4f electrons held in the core, so their moment and levels are left out. Its PAW file is pslibrary's, regenerated with an added f projector that was set by agreement with VASP.", "The ground state's values with spin–orbit coupling are our DFT code's without it, plus the changes that VASP finds in r²SCAN, since our DFT code can't add it with our PAW files that hold 4f electrons in the core."], "caution": "The crystal's structure or ground state is in some doubt; see the notes after the results.", "values": {"plasma_frequency_eV": 3.18, "rms_fermi_velocity_1e5_m_per_s": 6.04, "resistivity_times_mean_free_path_1e-16_ohm_m2": 30.8, "lowest_plasma_frequency_eV": 2.72, "highest_plasma_frequency_eV": 3.94, "resistivity_times_mean_free_path_along_best_axis_1e-16_ohm_m2": 18.5, "resistivity_times_mean_free_path_along_worst_axis_1e-16_ohm_m2": 45.8}, "structure": {"cell": {"a": 4.25, "c": 15.052}, "sites": [["Er", "2a", 0, 0, 0], ["Er", "2b", 0, 0, 0.25], ["Pt", "4f", "1/3", "2/3", 0.1369], ["As", "4f", "1/3", "2/3", 0.6154]], "relaxed_in": "r²SCAN", "starting_structure": "a calculated one from the Materials Project"}, "ground_state": {"method": "r²SCAN", "program": "our DFT code", "energy_above_hull_meV_per_atom": 14, "magnetic_order_without_4f_moments": "none"}, "notes_on_the_results": {"notes": ["The plasma frequency is 2.72 eV in the ab plane and 3.94 along c, with a root mean square of 3.18. On their own k-mesh, these sums have 0.21 states per eV and atom at the Fermi level.", "The resistivity times λ is 45.8 × 10⁻¹⁶ Ω m² in the ab plane and 18.5 along c, with a harmonic mean of 30.8.", "The remaining notes are on the crystal's structure and ground state.", "Learned potentials relaxed some other structures of this formula and put them higher, and DFT didn't calculate them, so one may still be lower."]}, "run_times": {"this_property": ["Our DFT code, r²SCAN single point with band energies (12 atoms, 243 k-points, bands at 32 k-points): 19 s on 4 vCPUs (AMD EPYC).", "Our DFT code, r²SCAN single point with band energies, 6 runs (12 atoms, 243 k-points): from 15 s (bands at 90 k-points) to 42 s (bands at 320 k-points) on 16 vCPUs (AMD EPYC), summing to 2.5 min.", "BoltzTraP2, band interpolation and Boltzmann transport, 4 runs (12 atoms, 10 bands): from 6 s (32 irreducible k-points) to 9 s (208 irreducible k-points) on 4 vCPUs (AMD EPYC), summing to 31 s.", "Together these used 43 vCPU-minutes."]}}